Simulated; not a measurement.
{"formula": "CoSc7Cl12", "space_group": "R-3", "property": "surface energy and band edges", "of": {"face": "(3 1 -4 2)", "termination": "Sc, with CoSc5Cl12 at 0.24 Å beneath it as cut"}, "method": {"name": "r²SCAN on a slab, with HSE06 for the band edges that are marked so", "program": "dft", "known_error": "In our tests on ten faces, ionisation energies were on average 0.4 eV off in HSE06 and 0.8 in r²SCAN, and up to 1.1 and 1.7 too low (MgO), and seven faces' affinities 0.3 and 0.4 eV off on average, and up to 0.9 and 1.2; the surface energy is untested."}, "notes": ["The slab has no spin, so any moment that Co would take up at the face is left out.", "The band edges given are the crystal's own.", "The surface stress is rough: in our test on one face of a metal, it went from 0.8 to 1.9 N/m with the mesh and the thickness.", "The cut breaks 6.7 Sc–Cl (2.51 to 2.76 Å), 2.2 Sc–Sc (3.32 Å) and 1.1 Co–Sc (2.38 Å) bonds per nm², for the two new faces together.", "The slab is bare and stoichiometric. A learned potential (PET-OMat) chose its cut and starting positions, from which r²SCAN relaxed it, with its middle held. A reconstruction may have been missed."], "caution": "Some of these results are doubtful; see the notes after them.", "structure": {"cell": {"a": 13.233, "c": 9.245}, "sites": [["Co", "3a", 0, 0, 0], ["Sc", "3b", 0, 0, 0.5], ["Sc", "18f", 0.0433, 0.1657, 0.8555], ["Cl", "18f", 0.0215, 0.5857, 0.6557], ["Cl", "18f", 0.047, 0.17, 0.338]], "relaxed_in": "r²SCAN", "starting_structure": "a calculated one from the Materials Project", "slab": {"atoms": 120, "thickness_A": 15.7, "surface_cell": {"a": 8.24, "b": 21.7, "gamma": 93.5}}}, "values": {"surface_energy_J_per_m2": 0.5, "ionisation_energy_eV": 3.62, "electron_affinity_eV": 3.4, "ionisation_energy_hse06_eV": 3.7, "electron_affinity_hse06_eV": 3.05, "work_function_eV": 3.33, "gap_at_face_eV": 0.0, "tensile_surface_stress_averaged_over_directions_N_per_m": 0.6, "outer_atoms_move_out_from_slab_middle_A": {"Sc": -0.36}}, "ground_state": {"method": "r²SCAN", "program": "dft", "energy_above_hull_meV_per_atom": 0, "magnetic_order": "none"}, "notes_on_the_results": {"notes": ["The face has states of its own at the Fermi level. Moments or a larger reconstruction could open a gap and lower the energy.", "The band edges in HSE06 rest on its gap for the crystal, of 0.65 eV. If this gap lies between the filled and the empty d levels of Co, HSE06 may overstate it, since in pyrite it sets such levels over 1 eV farther apart than GW does (Zhang and Jiang, 2021, Front. Chem. 9, 747972).", "HSE06 was run on a mesh that is coarse for a slab with no gap, so its band edges are less sure.", "Another cut of this face, which the learned potential puts about as low or lower, wasn't calculated to the end or failed a check.", "The remaining notes are on the crystal's structure and ground state.", "In r²SCAN, a gap as narrow as this crystal's is often half the real one, or less."]}, "run_times": {"this_property": ["The learned potential PET-OMat, first guess at the structure, which DFT may not use (20 atoms): 15 s on 4 vCPUs (Intel Xeon).", "The learned potential PET-OMat, screening and relaxations of candidate slabs, 4 runs: from 87 s (at most 128 atoms, 1 face) to 7.3 min (at most 128 atoms, 15 faces) on 16 vCPUs (AMD EPYC), summing to 16 min.", "r²SCAN relaxation in a fixed cell, 7 runs (cell with vacuum): from 25 s (40 atoms, 9 k-points, 5 steps) to 4.2 min (120 atoms, 10 k-points, 5 steps) on 16 vCPUs, summing to 12 min.", "r²SCAN single point, 15 runs: from 12 s (40 atoms, 4 k-points, cell with vacuum) to 11 min (120 atoms, 21 k-points, cell with vacuum) on 16 vCPUs (AMD EPYC), summing to 30 min.", "r²SCAN single point with band energies, 3 runs (cell with vacuum): from 69 s (60 atoms, 16 k-points, bands at 17 k-points) to 5.5 min (120 atoms, 21 k-points, bands at 11 k-points) on 16 vCPUs (AMD EPYC), summing to 9.3 min.", "r²SCAN single point with band energies, 2 runs (20 atoms, bands at 1 k-point): 14 s (28 k-points) and 17 s (54 k-points) on 4 vCPUs (AMD EPYC).", "HSE06 single point with band energies, 2 runs (20 atoms, 28 k-points): 49 s (bands at 5 k-points) and 57 s (bands at 7 k-points) on 16 vCPUs (AMD EPYC).", "HSE06 single point (20 atoms, 28 k-points): 2.4 min on 16 vCPUs (AMD EPYC).", "HSE06 single point, 3 runs (cell with vacuum): from 58 s (40 atoms, 4 k-points) to 5.6 min (80 atoms, 3 k-points) on 16 vCPUs (AMD EPYC), summing to 9.6 min.", "Together these used 22 vCPU-hours.", "These runs were for 4 cuts of its faces together."]}}